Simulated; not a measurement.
{"series": "F at the O vacancy of amorphous Al₂O₃ in a stack of amorphous Al₂O₃ on bixbyite In₂O₃(001), by its depth at interface 1, bixbyite In₂O₃(001) under amorphous Al₂O₃", "what_changes": "its depth, and with it the local bonds and strain, which differ from site to site", "about": "These values are gathered from the members' own records, and the series may have further members that aren't given here. A pair of members is compared in the methods that have both. The methods disagree on it if two put it in opposite orders, each by more than any stated margin, and it's otherwise too close to tell if one is within that margin. Signs are counted likewise. A percentage is null where the mean size is within the margin. Agreement between methods doesn't show that they're right.", "quantities": [{"quantity": "the binding energy against the free atoms or radicals, in eV, with the Fermi level at mid-gap in bixbyite In₂O₃", "methods_and_checks": ["Plane-wave PAW DFT, with waves that fade out about a cutoff of 510 eV and end at 561, the one k-point (¼, ¼, ¼) and 0.01 eV of Gaussian smearing. The meta-GGA r²SCAN and the screened hybrid HSE06 each relaxed all the atoms, at a fixed lattice. The learned potential PET-MAD proposed the forms. Each defect is in its lowest held charge, and a group such as OH is whole unless a note says otherwise. A layer's band edges are calculated apart, in the same functional on a k-mesh, and lined up by the potential at its inner atoms. They are the bulk material's, and lack a thin layer's confinement, though a monolayer's are those of the lone sheet. A crystal's have r²SCAN's shift from spin–orbit coupling, which nothing else has, and a glass's lie in the tails of its bands. Against 10 measured activation energies of H₂'s reaction with dangling bonds and of the H's loss, with zero-point terms, HSE06 was 0.35 eV off on average (16% of their size). That missed our marks, but beat predicting no change between like cases. The others' mean misses were: HISS 0.36 eV (17%), r²SCAN 0.39 eV (18%). At the Si and Ge of a channel, its barriers counted from H₂ in the gas were on average 0.33 eV too low (21%), and its energies to free an H atom 0.48 eV too high (18%). Some of the measured barriers count from H₂ dissolved in the oxide, which could move that first error by 0.1 eV (6%) either way. Those are all in Si, SiGe, SiC or SiO₂, and no other material's, passivant's or step's energy was checked. r²SCAN's anharmonic X–H stretches were on average 2.6% from 12 measured ones, some of them on free surfaces. That failed our check, as it did no better between like cases than predicting no change. Against 10 measured levels of dangling bonds at Si and SiC under SiO₂, HSE06 was 0.58 eV off on average (28% of the gap). That failed our check, as it did no better between like cases than predicting no change. On Si its +1/0 levels were on average 0.31 eV too low (28%), and its 0/−1 levels 0.13 eV too high (12%). On SiC those of a C adatom over a second-layer C, which may not be the measured centre, were 2.01 eV too high (62%). Against 46 measured levels of main-group defects in bulk crystals, placed in the middle of such stacks' channels, HSE06 gave a value for 43, and was 0.13 eV off on average (7% of the gap). That missed our marks, but beat predicting no change between like cases. Against 24 measured levels of transition metals placed likewise, HSE06 was 0.18 eV off on average (13% of the gap). That passed our check. Against 9 measured levels in insulators, which are less surely assigned, HSE06 gave a value for 7, and was 0.54 eV off on average (8% of the insulator's calculated gap), mostly too low. That missed our marks, but beat predicting no change between like cases. Against 36 measured valence offsets at insulators, HSE06 was 0.73 eV off on average (36% of their size), mostly too low. That missed our marks, but beat predicting no change between like cases. HSE06's isotropic hyperfine couplings were a median of 22% from 9 measured ones. That missed our marks, but beat predicting no change between like cases. On amorphous Al₂O₃ on bixbyite In₂O₃(001): The disorder of so small a cell leaves a built-in field of about 0.5 V/nm in the film, in HSE06, which shifts its levels with depth."], "members": [{"member": "at a depth of 0.1 Å (O118, which was bonded to two Al and two In)", "note": "At mid-gap HSE06 has the charge +2 when bare, and +1 with the passivant. Bare: In HSE06's charge +2 and +1 the atoms that have moved or rebonded reach nearly or right across the cell, so that form may need its own periodic images. Bare: In HSE06's charge +2, +1 and 0 the stack has rebonded well beyond the defect, and an atom over 5 Å away has moved by over 1 Å. Its energy and levels include that rearrangement. With the passivant: In r²SCAN charge +1 lies 0.66 eV lower, by its relaxation alone, once the defect has moved to a site nearby, which isn't counted here. With the passivant: In HSE06 these atoms have left their sites in the clean stack, by up to 3.2 Å: in charge −1, F231. The energies and levels of such a charge include that rearrangement. With the passivant: In HSE06's charge +1 and −1 the stack has rebonded well beyond the defect, and an atom over 5 Å away has moved by over 1 Å. Its energy and levels include that rearrangement.", "HSE06": 3.34, "HISS": 3.37, "r²SCAN": 4.06}, {"member": "at a depth of 1.2 Å (O193, which was bonded to two Al and one In)", "note": "At mid-gap HSE06 has the charge +2 when bare, and +1 with the passivant.", "HSE06": 4.17, "HISS": 4.1, "r²SCAN": 4.94}, {"member": "at a depth of 1.9 Å (O203, which was bonded to three Al)", "note": "At mid-gap HSE06 has the charge +2 when bare, and +1 with the passivant. Bare: In HSE06 these atoms have left their sites in the clean stack, by up to 2.2 Å: in charge +2, Al164. The energies and levels of such a charge include that rearrangement.", "HSE06": 3.27, "HISS": 3.19, "r²SCAN": 3.92}, {"member": "at a depth of 5.2 Å (O181, which was bonded to three Al)", "note": "At mid-gap HSE06 has the charge +2 when bare, and +1 with the passivant. In HSE06's charge +1 the passivated vacancy has moved or spread, by the test that the bare one has. Such a charge's energies and levels include that rearrangement. Bare: In HSE06's charge +1 every held start rebonded, so that the defect left the site at which it was made, or spread into the glass. A level to a charge that stayed includes that rearrangement, which needn't be undone when the carrier returns. Bare: In r²SCAN charge +2 lies 2.63 eV lower, by its relaxation alone, once the defect has moved to a site nearby, which isn't counted here. With the passivant: In HSE06 these atoms have left their sites in the clean stack, by up to 2.1 Å: in charge +1, F231, Al136, Al164 and O229. The energies and levels of such a charge include that rearrangement. With the passivant: In HSE06's charge +1 the stack has rebonded well beyond the defect, and an atom over 5 Å away has moved by over 1 Å. Its energy and levels include that rearrangement.", "HSE06": 6.41, "HISS": 6.69, "r²SCAN": 7.24}], "agreement": {"margin": 0.05, "all methods": {"on_each_member's_sign": {"agree": 4, "disagree": 0}, "on_each_pair's_order": {"agree": 6, "disagree": 0}}, "HISS against HSE06": {"on_each_member's_sign": {"agree": 4, "disagree": 0}, "on_each_pair's_order": {"agree": 6, "disagree": 0}, "mean_difference": 0.04, "mean_absolute_difference_as_percent_of_the_mean_size": 2.7, "mean_absolute_difference_in_changes_between_members_as_percent_of_their_mean_size": 11.5}, "r²SCAN against HSE06": {"on_each_member's_sign": {"agree": 4, "disagree": 0}, "on_each_pair's_order": {"agree": 6, "disagree": 0}, "mean_difference": 0.743, "mean_absolute_difference_as_percent_of_the_mean_size": 17.3, "mean_absolute_difference_in_changes_between_members_as_percent_of_their_mean_size": 5.8}}}, {"quantity": "the energy that passivation takes up, in eV, with atoms exchanged with their elements and the Fermi level at mid-gap in bixbyite In₂O₃", "methods_and_checks": ["Plane-wave PAW DFT, with waves that fade out about a cutoff of 510 eV and end at 561, the one k-point (¼, ¼, ¼) and 0.01 eV of Gaussian smearing. The meta-GGA r²SCAN and the screened hybrid HSE06 each relaxed all the atoms, at a fixed lattice. The learned potential PET-MAD proposed the forms. Each defect is in its lowest held charge, and a group such as OH is whole unless a note says otherwise. A layer's band edges are calculated apart, in the same functional on a k-mesh, and lined up by the potential at its inner atoms. They are the bulk material's, and lack a thin layer's confinement, though a monolayer's are those of the lone sheet. A crystal's have r²SCAN's shift from spin–orbit coupling, which nothing else has, and a glass's lie in the tails of its bands. Against 10 measured activation energies of H₂'s reaction with dangling bonds and of the H's loss, with zero-point terms, HSE06 was 0.35 eV off on average (16% of their size). That missed our marks, but beat predicting no change between like cases. The others' mean misses were: HISS 0.36 eV (17%), r²SCAN 0.39 eV (18%). At the Si and Ge of a channel, its barriers counted from H₂ in the gas were on average 0.33 eV too low (21%), and its energies to free an H atom 0.48 eV too high (18%). Some of the measured barriers count from H₂ dissolved in the oxide, which could move that first error by 0.1 eV (6%) either way. Those are all in Si, SiGe, SiC or SiO₂, and no other material's, passivant's or step's energy was checked. r²SCAN's anharmonic X–H stretches were on average 2.6% from 12 measured ones, some of them on free surfaces. That failed our check, as it did no better between like cases than predicting no change. Against 10 measured levels of dangling bonds at Si and SiC under SiO₂, HSE06 was 0.58 eV off on average (28% of the gap). That failed our check, as it did no better between like cases than predicting no change. On Si its +1/0 levels were on average 0.31 eV too low (28%), and its 0/−1 levels 0.13 eV too high (12%). On SiC those of a C adatom over a second-layer C, which may not be the measured centre, were 2.01 eV too high (62%). Against 46 measured levels of main-group defects in bulk crystals, placed in the middle of such stacks' channels, HSE06 gave a value for 43, and was 0.13 eV off on average (7% of the gap). That missed our marks, but beat predicting no change between like cases. Against 24 measured levels of transition metals placed likewise, HSE06 was 0.18 eV off on average (13% of the gap). That passed our check. Against 9 measured levels in insulators, which are less surely assigned, HSE06 gave a value for 7, and was 0.54 eV off on average (8% of the insulator's calculated gap), mostly too low. That missed our marks, but beat predicting no change between like cases. Against 36 measured valence offsets at insulators, HSE06 was 0.73 eV off on average (36% of their size), mostly too low. That missed our marks, but beat predicting no change between like cases. HSE06's isotropic hyperfine couplings were a median of 22% from 9 measured ones. That missed our marks, but beat predicting no change between like cases. On amorphous Al₂O₃ on bixbyite In₂O₃(001): The disorder of so small a cell leaves a built-in field of about 0.5 V/nm in the film, in HSE06, which shifts its levels with depth."], "members": [{"member": "at a depth of 0.1 Å (O118, which was bonded to two Al and two In)", "note": "At mid-gap HSE06 has the charge +2 when bare, and +1 with the passivant. Bare: In HSE06's charge +2 and +1 the atoms that have moved or rebonded reach nearly or right across the cell, so that form may need its own periodic images. Bare: In HSE06's charge +2, +1 and 0 the stack has rebonded well beyond the defect, and an atom over 5 Å away has moved by over 1 Å. Its energy and levels include that rearrangement. With the passivant: In r²SCAN charge +1 lies 0.66 eV lower, by its relaxation alone, once the defect has moved to a site nearby, which isn't counted here. With the passivant: In HSE06 these atoms have left their sites in the clean stack, by up to 3.2 Å: in charge −1, F231. The energies and levels of such a charge include that rearrangement. With the passivant: In HSE06's charge +1 and −1 the stack has rebonded well beyond the defect, and an atom over 5 Å away has moved by over 1 Å. Its energy and levels include that rearrangement.", "HSE06": -2.57, "HISS": -2.72, "r²SCAN": -3.2}, {"member": "at a depth of 1.2 Å (O193, which was bonded to two Al and one In)", "note": "At mid-gap HSE06 has the charge +2 when bare, and +1 with the passivant.", "HSE06": -3.39, "HISS": -3.45, "r²SCAN": -4.08}, {"member": "at a depth of 1.9 Å (O203, which was bonded to three Al)", "note": "At mid-gap HSE06 has the charge +2 when bare, and +1 with the passivant. Bare: In HSE06 these atoms have left their sites in the clean stack, by up to 2.2 Å: in charge +2, Al164. The energies and levels of such a charge include that rearrangement.", "HSE06": -2.5, "HISS": -2.54, "r²SCAN": -3.07}, {"member": "at a depth of 5.2 Å (O181, which was bonded to three Al)", "note": "At mid-gap HSE06 has the charge +2 when bare, and +1 with the passivant. In HSE06's charge +1 the passivated vacancy has moved or spread, by the test that the bare one has. Such a charge's energies and levels include that rearrangement. Bare: In HSE06's charge +1 every held start rebonded, so that the defect left the site at which it was made, or spread into the glass. A level to a charge that stayed includes that rearrangement, which needn't be undone when the carrier returns. Bare: In r²SCAN charge +2 lies 2.63 eV lower, by its relaxation alone, once the defect has moved to a site nearby, which isn't counted here. With the passivant: In HSE06 these atoms have left their sites in the clean stack, by up to 2.1 Å: in charge +1, F231, Al136, Al164 and O229. The energies and levels of such a charge include that rearrangement. With the passivant: In HSE06's charge +1 the stack has rebonded well beyond the defect, and an atom over 5 Å away has moved by over 1 Å. Its energy and levels include that rearrangement.", "HSE06": -5.63, "HISS": -6.04, "r²SCAN": -6.38}], "agreement": {"margin": 0.05, "all methods": {"on_each_member's_sign": {"agree": 4, "disagree": 0}, "on_each_pair's_order": {"agree": 6, "disagree": 0}}, "HISS against HSE06": {"on_each_member's_sign": {"agree": 4, "disagree": 0}, "on_each_pair's_order": {"agree": 6, "disagree": 0}, "mean_difference": -0.165, "mean_absolute_difference_as_percent_of_the_mean_size": 4.7, "mean_absolute_difference_in_changes_between_members_as_percent_of_their_mean_size": 11.8}, "r²SCAN against HSE06": {"on_each_member's_sign": {"agree": 4, "disagree": 0}, "on_each_pair's_order": {"agree": 6, "disagree": 0}, "mean_difference": -0.66, "mean_absolute_difference_as_percent_of_the_mean_size": 18.7, "mean_absolute_difference_in_changes_between_members_as_percent_of_their_mean_size": 5.9}}}]}